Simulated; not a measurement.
{"material": "amorphous Si₉₂Zr₈ oxynitride with 84% N", "family": "silicate glasses and oxynitrides", "design": {"base": "Si", "second": "Zr", "second_percent": 8, "third": null, "third_percent": 0, "fourth": null, "fourth_percent": 0, "nitrogen": 84}, "nominal_atomic_percent": {"N": 49.12, "O": 9.36, "Si": 38.2, "Zr": 3.32}, "method": "One cell of this glass, which learned potentials quenched from the melt and DFT then relaxed. One cell's values scatter about the glass's. Springs kept the hot anions from pairing. So fast a quench leaves more disorder than a real glass has, and the composition may really crystallise or unmix. VASP then calculated the cells in r²SCAN+rVV10 at one k-point, without spin. A cell counts as relaxed if no force is over 0.15 eV/Å. A learned potential proposes how the ions follow a strain or a field, and directions in which it slides are pinned. That can leave one cell's modulus a fifth too high. The moduli are Voigt's averages, an upper bound. Neighbours are counted within 1.32 times the cation's usual distance to its three nearest anions, and their means are over the cations. The mean bond length averages each kind of bond's median. The formation energy is from the elements' crystals and molecules, whose runs had their own cutoff and k-meshes, with no correction. The electrons' responses are plain r²SCAN's. The spectrum is of independent electrons on a finer mesh, with the empty bands raised by HSE06's shift. Tauc's line is fitted where α is 30,000 to 200,000 per cm, and no gap is given where it ends well below the cells' lowest transitions. The index is at 633 nm, from ε∞ in a finite field, with that spectrum's dispersion.", "check_against_measurements": {"summary": "Against measurements on dense films and bulk glasses of oxides and oxynitrides, this method's mean error, and its root-mean-square error in a change, were: density 1% low and 5% (45 cases); Young's modulus 18% low and 21% (29 cases); index 1% high and 3% (34 cases); dielectric constant κ 3% low and 37% (76 cases); Tauc gap 13% low and 23% (31 cases, and 1 with no value). Over amorphous materials of all sorts, they were 1% high and 2% for 50 bond lengths, and 1% high and 13% for 53 coordination numbers. No formation energy or thermal conductivity was compared.", "properties": {"density": {"bar": "met", "least_change_taken_as_resolved": "12%"}, "Young's modulus": {"bar": "missed, with an error in a change of 21% (23% among films), against a bar of 11% and 64% for predicting no change", "least_change_taken_as_resolved": "26%"}, "refractive index": {"bar": "missed, with an error in a change of 4.1% among films, against a bar of 3.5% and 19% for predicting no change", "least_change_taken_as_resolved": "7%"}, "dielectric constant κ": {"bar": "missed, with an error in a change of 37% (45% among films), against a bar of 15% and 90% for predicting no change", "least_change_taken_as_resolved": "45%"}, "Tauc gap": {"bar": "missed, with an error in a change of 23%, against a bar of 9% and 39% for predicting no change", "least_change_taken_as_resolved": "26%"}, "mean bond length": {"bar": "missed, with an error in a change of 2.7% among films, against a bar of 2% and 22% for predicting no change", "least_change_taken_as_resolved": "4%"}, "mean coordination number": {"bar": "missed, with an error in a change of 13% (15% among films), against a bar of 10% and 69% for predicting no change", "least_change_taken_as_resolved": "17%"}}}, "atoms_in_the_cell": {"N": 48, "O": 10, "Si": 37, "Zr": 4}, "density_g_per_cm3": 3.119, "youngs_modulus_gpa": 191.564, "mean_coordination": 4.195, "mean_bond_length_angstrom": 1.785, "formation_energy_ev_per_atom": -1.422, "static_dielectric_constant": 8.437, "refractive_index": 1.997, "tauc_gap_ev": 3.364, "bulk_modulus_gpa": 132.906, "shear_modulus_gpa": 76.031, "electronic_dielectric_constant": 3.854, "hse06_gap_between_levels_at_gamma_ev": 3.57, "failures": [], "structure_from_the_learned_potential": {"cubic_cell_side_angstrom": 10.61, "positions_angstrom": {"N": [[3.297, 5.069, 6.77], [5.756, 10.484, 7.983], [6.587, 6.476, 0.147], [3.631, 7.829, 7.279], [5.695, 4.928, 2.426], [3.679, 6.697, 9.828], [0.526, 5.777, 6.781], [4.317, 2.665, 5.26], [6.826, 2.888, 4.262], [1.841, 3.098, 7.162], [8.477, 3.535, 2.668], [1.509, 5.088, 9.202], [3.678, 9.662, 2.13], [6.077, 2.809, 1.353], [10.222, 5.137, 0.768], [0.506, 0.72, 5.985], [2.178, 5.118, 1.301], [9.921, 7.61, 4.342], [10.198, 0.302, 10.46], [9.767, 3.467, 5.038], [4.442, 8.65, 4.713], [4.342, 4.456, 10.486], [7.826, 0.833, 1.231], [10.035, 8.026, 7.118], [9.099, 8.107, 9.631], [2.54, 1.02, 3.794], [0.497, 3.057, 2.478], [6.685, 9.223, 10.541], [8.769, 8.895, 2.0], [1.055, 9.773, 3.496], [0.833, 7.594, 1.932], [7.195, 7.921, 8.05], [9.784, 1.995, 7.546], [6.352, 9.965, 2.828], [8.669, 0.903, 4.595], [3.443, 2.945, 2.152], [3.841, 9.351, 9.718], [7.404, 1.45, 9.519], [1.362, 2.819, 10.54], [2.136, 3.649, 4.551], [5.61, 5.72, 8.243], [9.394, 2.908, 0.084], [4.996, 0.665, 0.078], [2.038, 0.25, 0.807], [6.045, 0.36, 5.323], [7.002, 2.358, 6.891], [8.386, 10.367, 7.271], [1.687, 7.604, 5.026]], "O": [[9.71, 4.576, 8.73], [0.436, 5.424, 3.403], [7.599, 6.731, 2.943], [7.645, 8.89, 4.71], [5.739, 6.728, 6.08], [8.111, 5.612, 6.826], [1.499, 0.893, 8.676], [5.22, 7.593, 2.263], [1.404, 8.012, 9.331], [2.563, 9.944, 5.995]], "Si": [[1.102, 1.126, 10.259], [8.773, 8.792, 7.889], [8.555, 2.62, 4.141], [2.813, 5.331, 10.352], [6.43, 1.505, 0.398], [0.029, 3.999, 10.009], [1.608, 0.082, 4.898], [5.96, 2.096, 5.507], [8.838, 1.334, 10.517], [0.799, 8.091, 3.586], [7.115, 0.954, 7.92], [5.204, 5.836, 9.878], [3.24, 2.54, 3.823], [3.052, 3.556, 5.993], [4.899, 8.968, 3.091], [6.846, 6.403, 7.299], [7.367, 7.816, 9.883], [1.723, 4.796, 7.503], [4.426, 6.263, 7.081], [1.886, 3.378, 1.484], [6.301, 6.446, 1.97], [7.248, 10.488, 4.239], [3.052, 8.424, 5.672], [9.697, 3.637, 1.562], [3.034, 8.048, 9.019], [5.426, 10.029, 9.565], [0.749, 5.895, 1.843], [2.261, 10.528, 2.521], [0.867, 1.702, 7.393], [4.732, 3.832, 1.399], [0.168, 7.18, 5.827], [0.53, 3.89, 4.024], [7.39, 9.83, 1.461], [6.786, 3.595, 2.691], [3.655, 10.29, 0.536], [8.497, 7.979, 3.506], [9.425, 0.796, 6.242]], "Zr": [[10.53, 6.615, 8.658], [10.363, 8.955, 0.613], [5.837, 9.18, 6.322], [8.819, 3.69, 6.948]]}}, "structure_relaxed_by_dft": {"cubic_cell_side_angstrom": 10.599, "positions_angstrom": {"N": [[3.302, 5.062, 6.773], [5.743, 10.46, 7.974], [6.584, 6.454, 0.148], [3.639, 7.828, 7.267], [5.679, 4.921, 2.424], [3.69, 6.664, 9.769], [0.537, 5.784, 6.78], [4.319, 2.668, 5.242], [6.837, 2.902, 4.28], [1.854, 3.092, 7.156], [8.464, 3.537, 2.662], [1.497, 5.073, 9.2], [3.661, 9.653, 2.132], [6.06, 2.788, 1.38], [10.214, 5.137, 0.762], [0.503, 0.722, 5.98], [2.18, 5.112, 1.289], [9.904, 7.594, 4.336], [10.181, 0.295, 10.44], [9.76, 3.476, 5.034], [4.447, 8.638, 4.704], [4.344, 4.433, 10.468], [7.826, 0.828, 1.244], [10.023, 8.03, 7.11], [9.097, 8.097, 9.633], [2.522, 1.025, 3.787], [0.49, 3.062, 2.473], [6.686, 9.209, 10.536], [8.749, 8.879, 2.01], [1.034, 9.767, 3.493], [0.836, 7.595, 1.919], [7.192, 7.919, 8.051], [9.773, 1.999, 7.543], [6.333, 9.956, 2.832], [8.66, 0.905, 4.59], [3.433, 2.938, 2.144], [3.833, 9.335, 9.712], [7.386, 1.441, 9.523], [1.351, 2.808, 10.517], [2.135, 3.649, 4.546], [5.633, 5.695, 8.218], [9.38, 2.912, 0.077], [4.992, 0.652, 0.088], [2.028, 0.245, 0.802], [6.045, 0.372, 5.329], [6.986, 2.362, 6.903], [8.374, 10.368, 7.273], [1.682, 7.601, 5.017]], "O": [[9.693, 4.565, 8.705], [0.445, 5.426, 3.393], [7.574, 6.719, 2.956], [7.629, 8.884, 4.717], [5.746, 6.734, 6.069], [8.133, 5.635, 6.787], [1.495, 0.877, 8.661], [5.205, 7.59, 2.237], [1.414, 7.982, 9.295], [2.568, 9.937, 5.976]], "Si": [[1.093, 1.118, 10.239], [8.768, 8.794, 7.886], [8.561, 2.62, 4.137], [2.819, 5.314, 10.327], [6.422, 1.497, 0.411], [0.028, 4.0, 9.988], [1.597, 0.086, 4.891], [5.958, 2.104, 5.514], [8.829, 1.335, 10.512], [0.793, 8.08, 3.577], [7.095, 0.952, 7.922], [5.215, 5.804, 9.852], [3.231, 2.537, 3.813], [3.056, 3.556, 5.983], [4.888, 8.957, 3.083], [6.859, 6.404, 7.283], [7.364, 7.8, 9.882], [1.721, 4.793, 7.504], [4.433, 6.257, 7.076], [1.879, 3.366, 1.47], [6.286, 6.436, 1.969], [7.237, 10.487, 4.235], [3.051, 8.413, 5.653], [9.679, 3.647, 1.557], [3.044, 8.034, 8.993], [5.421, 10.01, 9.559], [0.759, 5.895, 1.835], [2.243, 10.515, 2.518], [0.869, 1.702, 7.386], [4.724, 3.82, 1.397], [0.167, 7.179, 5.824], [0.527, 3.893, 4.021], [7.373, 9.819, 1.47], [6.776, 3.595, 2.704], [3.645, 10.275, 0.536], [8.478, 7.967, 3.512], [9.414, 0.791, 6.241]], "Zr": [[10.518, 6.626, 8.655], [10.333, 8.946, 0.632], [5.827, 9.176, 6.311], [8.79, 3.689, 6.954]]}}, "run_times": ["melt and quench on the learned potential PET-MAD-S 1.6 (with VASP's single points, to correct its pressure), 6 runs (99 to 101 atoms): 9,169 to 11,267 s each on 4 vCPUs (AMD EPYC).", "r²SCAN+rVV10 relaxation in VASP, 6 runs (99 to 101 atoms): 222 to 567 s each on 16 vCPUs (AMD EPYC).", "r²SCAN response to a field in VASP, 4 runs (99 to 101 atoms): 725 to 1,241 s each on 16 vCPUs (AMD EPYC, Intel Xeon).", "r²SCAN+rVV10 force constants in VASP, 4 runs (99 to 101 atoms): 510 to 806 s each on 16 vCPUs (AMD EPYC).", "r²SCAN+rVV10 elastic constants in VASP, 6 runs (99 to 101 atoms): 475 to 3,313 s each on 16 vCPUs (AMD EPYC, Intel Xeon).", "HSE06 levels in VASP, 4 runs (99 to 101 atoms): 105 to 266 s each on 16 vCPUs (AMD EPYC).", "r²SCAN optical spectrum in VASP, 4 runs (99 to 101 atoms): 346 to 780 s each on 16 vCPUs (AMD EPYC, Intel Xeon)."]}